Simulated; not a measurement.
{"formula": "Sc5NiAu4", "space_group": "P4/mmm", "property": "relaxed structure and formation energy", "method": {"name": "r²SCAN", "program": "our DFT code", "known_error": "On alloys and other crystals with few anions or none in our tests, it missed measured formation enthalpies by 0.05 eV per atom and volumes by 1.5% on average. Its competing phases and elements may have used any of our builds. Put on one zero, their energies agreed within 0.13 meV per atom in nine of ten, but about one magnetic run in fifty ended in another state."}, "notes": ["A learned potential took the relaxation's first steps, and DFT finished it. No distortion of lower symmetry was looked for, except any that an order of spins or orbitals brings, so the crystal may be unstable against one.", "The values with spin–orbit coupling rest on a further run, with no atom moved. All the others leave it out. In our tests on six compounds, our DFT code and VASP differed by 0.01 eV per atom on average in the coupling's effect on the formation energy.", "The hull is built from a list of measured and predicted phases of these elements, in the same method. Most of those were relaxed by a learned potential and then loosely by DFT, which in a few left the potential's cell as it was.", "In our tests the cohesive energies of 22 transition metals missed by 0.4 eV per atom on average, and a compound carries its elements' errors in proportion.", "The states at the Fermi level are averaged over about 0.1 eV.", "A label such as Sc1 counts that element's sites, in the structure's order.", "The formation energy is relative to hcp Sc (ferromagnetic in r²SCAN, unlike the real metal; the moments lower that metal by about 40 meV per Sc atom), ferromagnetic fcc Ni and fcc Au.", "Our list of phases has no other structure of this formula, so none was compared."], "structure": {"cell": {"a": 3.327, "c": 16.838}, "sites": [["Sc", "1a", 0, 0, 0], ["Sc", "2g", 0, 0, 0.2055], ["Sc", "2g", 0, 0, 0.4108], ["Ni", "1d", 0.5, 0.5, 0.5], ["Au", "2h", 0.5, 0.5, 0.102], ["Au", "2h", 0.5, 0.5, 0.3087]], "relaxed_in": "r²SCAN", "before_relaxation": {"source": "a calculated one from the Alexandria database", "space_group": "P4/mmm", "cell": {"a": 3.372, "c": 16.764}, "sites": [["Sc", "1a", 0, 0, 0], ["Sc", "2g", 0, 0, 0.2057], ["Sc", "2g", 0, 0, 0.4104], ["Ni", "1d", 0.5, 0.5, 0.5], ["Au", "2h", 0.5, 0.5, 0.1022], ["Au", "2h", 0.5, 0.5, 0.3082]]}}, "values": {"formation_energy_eV_per_atom": -0.767, "energy_above_hull_meV_per_atom": 15, "cohesive_energy_eV_per_atom": 4.62, "band_gap_eV": 0.0, "states_at_fermi_level_per_eV_per_atom": 0.6, "unenhanced_sommerfeld_coefficient_mJ_per_K2_per_mol_of_atoms": 1.41, "density_g_per_cm3": 9.55, "volume_Å3_per_atom": 18.64, "magnetic_order": "none", "formation_energy_with_spin_orbit_eV_per_atom": -0.795, "band_gap_with_spin_orbit_eV": 0.0, "states_at_fermi_level_with_spin_orbit_per_eV_per_atom": 0.61, "dimensions_of_bonding": 3, "is_polar": false, "nearest_neighbours_Å": {"Sc–Ni": 2.79, "Sc–Au": 2.91}, "neighbours": {"Sc1": "8 Au at 2.91 Å and 6 Sc (4 at 3.33 and 2 at 3.46 Å)", "Sc2": "8 Au (4 at 2.92 and 4 at 2.93 Å) and 6 Sc (4 at 3.33 and 2 at 3.46 Å)", "Sc3": "4 Ni at 2.79 Å, 4 Au at 2.91 Å and 6 Sc (1 at 3.01, 4 at 3.33 and 1 at 3.46 Å)", "Ni": "8 Sc at 2.79 Å and 2 Au at 3.22 Å", "Au1": "8 Sc (4 at 2.91 and 4 at 2.93 Å) and 4 Au at 3.33 Å", "Au2": "8 Sc (4 at 2.91 and 4 at 2.92 Å), 1 Ni at 3.22 Å and 4 Au at 3.33 Å"}, "shortest_distances_of_other_pairs_Å": {"Ni–Ni": 3.33}, "lowest_mixture_of_other_formulas": [{"formula": "ScAu", "space_group": "Cmcm", "share_of_atoms": 0.7, "formation_energy_eV_per_atom": -0.86, "structure_is_by_analogy": true}, {"formula": "Sc2Au", "space_group": "Pnma", "share_of_atoms": 0.15, "formation_energy_eV_per_atom": -0.715, "structure_is_from": "the Materials Project"}, {"formula": "ScNi2", "space_group": "Fd-3m", "share_of_atoms": 0.15, "formation_energy_eV_per_atom": -0.488, "structure_is_from": "the Materials Project"}], "energy_above_that_mixture_meV_per_atom": 15}, "notes_on_the_results": {"notes": ["The ScAu in the mixture lies 5 meV per atom below a measured form, which is in space group Pm-3m (COD 1510291).", "The relaxed crystal is itself among the listed phases, one from Alexandria.", "No lower state came from starting with parallel or opposed spins."]}, "run_times": {"relaxation_and_ground_state": ["The learned potential PET-OMat, first guess at the structure, which DFT may not use (10 atoms): 9 s on 4 vCPUs (AMD EPYC).", "Our DFT code, r²SCAN single point, 6 runs (10 atoms): from 11 s (256 k-points, light settings) to 29 s (256 k-points, spin-polarised, light settings) on 4 vCPUs (AMD EPYC), summing to 1.9 min.", "Our DFT code, r²SCAN single point, 4 runs (20 atoms, 128 k-points, spin-polarised, light settings): 18 to 30 s each on 16 vCPUs (AMD EPYC), summing to 93 s.", "Our DFT code, r²SCAN relaxation (10 atoms, 256 k-points, 5 steps): 12 s on 16 vCPUs (AMD EPYC).", "Our DFT code, r²SCAN single point with band energies (10 atoms, 288 k-points, bands at 141 k-points): 12 s on 16 vCPUs (AMD EPYC).", "Our DFT code, r²SCAN single point with density of states (10 atoms, 98 k-points, 784-point k-mesh for the density of states): 18 s on 4 vCPUs (AMD EPYC).", "Our DFT code, r²SCAN+SOC single point with density of states (10 atoms, 98 k-points, 784-point k-mesh for the density of states): 24 s on 16 vCPUs (AMD EPYC).", "Together these used 47 vCPU-minutes."]}}